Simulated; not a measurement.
{"formula": "Zr3Co8Cu", "space_group": "R3m", "property": "magnetic moments under pressure", "method": {"name": "r²SCAN, from cells of slightly less and more volume with the shape and atoms relaxed, at 0 K", "program": "dft", "known_error": "In our tests of r²SCAN on three strongly magnetic metals, the net moment's fall with pressure was within 12% of the measured one in two of them, but three times too small in YFe₂, and in 29 crystals whose d ln m/d ln V was 1 or more, another meta-GGA found no magnetic order in half, and typically differed by a factor of two in the rest."}, "notes": ["The remaining notes are on the crystal's structure and ground state.", "r²SCAN puts the magnetic metals Cr, Fe and Co too low in energy beside many of their compounds, so one that has been made can seem unstable, most of all where that element is among its competing phases.", "r²SCAN can give a metal moments that are too large, or that the real one lacks, and can choose the wrong order."], "structure": {"cell": {"a": 4.844, "c": 23.674}, "sites": [["Zr", "3a", 0, 0, 0], ["Zr", "3a", 0, 0, 0.1294], ["Zr", "3a", 0, 0, 0.5156], ["Co", "3a", 0, 0, 0.3173], ["Co", "3a", 0, 0, 0.8176], ["Co", "9b", 0.1667, 0.8333, 0.4001], ["Co", "9b", 0.1648, 0.8352, 0.9021], ["Cu", "3a", 0, 0, 0.6353]], "relaxed_in": "r²SCAN", "starting_structure": "a calculated one from the Alexandria database"}, "values": {"log_moment_slope_with_log_volume": 1.42, "hydrostatic_bulk_modulus_GPa": 163}, "ground_state": {"method": "r²SCAN", "program": "dft", "energy_above_hull_meV_per_atom": 47, "magnetic_order": "ferromagnetic"}, "notes_on_the_results": {"notes": ["With 2% less and more volume (steps of 0.02 in ln V), and the shape and atoms relaxed, in the same magnetic order, the pressure changes by +3.41 and −3.12 GPa, which is a bulk modulus of 163 GPa. Each 1% of volume changes a by 0.34% and c by 0.32%.", "The integral of the spin density's size, which is 1.26 μB per atom, changes by −2.89% when squeezed and by +2.79% when stretched, so d ln m/d ln V is 1.42. The net moment changes by −0.244 and +0.237 μB per formula unit."]}, "run_times": {"this_property": ["r²SCAN relaxation in a fixed cell, 5 runs (12 atoms, 500 k-points, spin-polarised): from 35 s (2 steps) to 55 s (3 steps) on 16 vCPUs (AMD EPYC), summing to 3.8 min."]}}